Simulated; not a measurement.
{"formula": "Rb2K2RuO4", "space_group": "C2/m", "property": "refractive index and optical absorption", "method": {"name": "r²SCAN by independent particles, moved to HSE06's gap, without excitons, local fields, phonons or spin–orbit coupling", "program": "dft", "known_error": "We have no test on magnets, and in our tests on 54 other crystals with direct gaps over 1.2 eV, it missed the refractive index measured below the gap by 3% on average."}, "notes": ["The onsets share the error of HSE06's gap. In our one test on a magnet of a 4d or 5d metal HSE06's gap was about 2 eV wider than the measured one, and in 44 magnetic insulators of 3d metals it missed by 0.7 eV on average.", "The remaining notes are on the crystal's structure and ground state.", "r²SCAN can choose the wrong magnetic order, or give one to a crystal that really has none."], "caution": "Some of these results are doubtful; see the notes after them.", "values": {"refractive_index_at_long_wavelengths": 1.9, "electronic_permittivity": 3.62, "refractive_index_at_589_nm": 2.07, "refractive_index_at_589_nm_by_polarisation": {"at 27° from a": 1.81, "at 8° from b": 2.13, "at 40° from c": 2.23}, "birefringence_at_long_wavelengths": 0.304, "birefringence_at_589_nm": 0.427, "abbe_number": null, "onset_of_direct_absorption_at_1_per_μm_eV": 2.13, "onset_above_band_gap_eV": 0.03, "onset_of_direct_absorption_at_10_per_μm_eV": 2.87, "direct_absorption_at_589_nm_per_μm": 0, "efficiency_of_an_ideal_solar_cell_0.5_μm_thick_by_direct_absorption_percent": 6.5}, "structure": {"cell": {"a": 9.158, "b": 6.342, "c": 6.399, "beta": 103.88}, "sites": [["Rb", "4i", 0.1897, 0, 0.5837], ["K", "4i", 0.3721, 0, 0.121], ["Ru", "2a", 0, 0, 0], ["O", "8j", 0.0977, 0.2107, 0.1933]], "relaxed_in": "r²SCAN", "starting_structure": "a calculated one, made by putting other elements into a structure from the Materials Project or the Crystallography Open Database and relaxing it with the learned potential PET-OMat"}, "ground_state": {"method": "r²SCAN", "program": "dft", "energy_above_hull_meV_per_atom": 11, "magnetic_order": "antiferromagnetic", "kind_of_order_is_decided_in_this_method": false}, "notes_on_the_results": {"notes": ["Every transition is moved up by 1.34 eV, which makes the least direct gap 2.13 eV, as in HSE06. The band gap in HSE06 is 2.10 eV, and without phonons nothing is absorbed between the two.", "The transition across r²SCAN's least direct gap is forbidden or nearly so: its Kane energy 2|p|²/m is under 0.01 eV. The first transition at that point whose mean Kane energy is 1 eV or more lies 2.52 eV higher.", "Some polarisation reaches 1 per μm at 2.13 eV, but from 2.26 to 2.80 eV none does, and only at 2.85 eV do they all. The first polarisation lies at 33° from a and the last at 44° from b, 38° apart. In between, the strongest absorption falls back to 0.00 per μm, at 2.40 eV.", "Up to 9 eV, the mean ε₂, smoothed by 0.1 eV, has 5 peaks, of which the lowest in energy and the most prominent are 0.65 at 2.9 eV, 3.1 at 3.8 eV, 6.3 at 4.6 eV and 4.9 at 5.5 eV.", "The mean index rises by 0.0754 from 656 to 486 nm, for an Abbe number of 14.2, which doesn't count, since the crystal absorbs at or near those wavelengths.", "Sunlight (AM1.5G) offers 12.5 mA/cm² above the band gap of 2.10 eV, of which a film 500 nm thick on a mirror, with no reflection at its front, absorbs 4.0. With only the radiative loss of a perfect absorber with that gap, a film's efficiency would be 6.5%. That is as uncertain as the absorption near the edge.", "The shift exceeds the gap that it corrects, so the strength of the absorption near the edge is uncertain. Where that absorption is strong, the index is uncertain too, even at long wavelengths. In a magnet one shift for all transitions is crude, and those within an ion's own shell, which colour many such crystals, are missing.", "A weaker band lies below the main absorption, and the onset at 1 per μm may be either's.", "The remaining notes are on the crystal's structure and ground state.", "The magnetic order is undecided, since the lowest states are too close to rank with confidence.", "The gap depends on the order: in r²SCAN and on the same k-points, another state, with a net moment of 2.0 μB per formula unit, has a gap that is 0.13 eV narrower.", "Without a U, the gap in r²SCAN of a compound with moments on an open d shell can be several times too narrow.", "The ground state leaves out spin–orbit coupling, which is strong on Ru, and can change or remove the moments, and with them the order and any gap."]}, "run_times": {"this_property": ["HSE06 single point with band energies (18 atoms, 24 k-points, bands at 6 k-points, spin-polarised): 38 s on 16 vCPUs (AMD EPYC).", "r²SCAN single point with independent-particle optics (18 atoms, 96 k-points, 24-point k-mesh for the optics, 156 bands, k·p interpolation between the k-points, spin-polarised): 84 s on 16 vCPUs (Intel Xeon).", "r²SCAN single point with independent-particle optics (18 atoms, 96 k-points, 1 k-point for the optics, 36 empty bands, spin-polarised): 77 s on 16 vCPUs (Intel Xeon).", "Together these used 53 vCPU-minutes."]}}